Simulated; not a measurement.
{"formula": "Rb2ZnI4", "space_group": "P2_1/m", "property": "Seebeck coefficient against doping and temperature", "of": {"carriers": "holes"}, "method": {"name": "Boltzmann equation at a constant relaxation time, on r²SCAN's bands with spin–orbit coupling and without rVV10", "program": "The DFT code and BoltzTraP2 26.3.1", "known_error": "In our only tests with gaps over 1 eV in r²SCAN, on three oxides and TiCoSb, whose gaps reach 2.2 eV, it fell short of all 14 measured coefficients, typically by a third. Our checks add no k-points between the lines that a note describes, so a value can occasionally be off by several times what they show, above all where many bands cross near an edge, as in a supercell."}, "notes": ["Each mass is that of one parabolic band with as many holes and the same conductivity or Seebeck coefficient.", "While one sign of carrier conducts, the coefficient depends on how the relaxation time changes with energy, and not on its length. The second set of values has scattering in proportion to the density of states, which in doped crystals missed measurements by more, nearly always falling short, and sometimes had the wrong sign.", "The highest power factor is sought among the dopings of 10¹⁷ to 10²¹ per cm³ that give the coefficient the carriers' own sign, and leave the Fermi level within 0.5 eV of the gap.", "Doping only moves the Fermi level in the static crystal's bands, which is crude at 10²¹ per cm³. Phonon drag and polarons are left out, and whether the crystal can be so doped or so heated isn't calculated.", "The remaining notes are on the crystal's structure and ground state.", "The gap of a halide in r²SCAN+rVV10 is typically 25 to 35% too narrow, by our tests.", "With spin–orbit coupling a gap in r²SCAN+rVV10 is usually too narrow, so it needn't be nearer the real one than the gap without."], "caution": "Some of these results are doubtful; see the notes after them.", "values": {"net_doping_per_cm3": [1e+18, 1e+19, 1e+20, 1e+21], "seebeck_coefficient_microvolt_per_K": {"300 K": [534, 338, 162, 60], "600 K": [644, 447, 256, 98], "900 K": [700, 502, 307, 125]}, "seebeck_coefficient_with_scattering_by_density_of_states_microvolt_per_K": {"300 K": [462, 267, 96, 7], "600 K": [565, 368, 178, 35], "900 K": [627, 429, 234, 63]}, "seebeck_coefficient_by_axis_microvolt_per_K": {"best conducting": {"300 K": [539, 344, 167, 64], "600 K": [650, 452, 260, 98], "900 K": [702, 504, 307, 122]}, "second": {"300 K": [517, 321, 146, 30], "600 K": [621, 424, 233, 89], "900 K": [689, 491, 297, 131]}, "third": {"300 K": [509, 313, 129, 45], "600 K": [617, 419, 231, 122], "900 K": [706, 508, 317, 171]}}, "conductivity_over_relaxation_time_1e18_per_ohm_m_s": {"300 K": [0.028, 0.28, 2.5, 16], "600 K": [0.02, 0.2, 1.9, 14], "900 K": [0.015, 0.15, 1.5, 11]}, "conductivity_over_relaxation_time_by_axis_1e18_per_ohm_m_s": {"best conducting": {"300 K": [0.065, 0.65, 5.9, 41], "600 K": [0.05, 0.49, 4.7, 35], "900 K": [0.038, 0.38, 3.6, 28]}, "second": {"300 K": [0.013, 0.13, 1.1, 4.6], "600 K": [0.0079, 0.078, 0.72, 4.2], "900 K": [0.0054, 0.054, 0.51, 3.6]}, "third": {"300 K": [0.0054, 0.053, 0.42, 1.5], "600 K": [0.0031, 0.03, 0.27, 1.6], "900 K": [0.0022, 0.021, 0.2, 1.6]}}, "fermi_level_below_the_valence_band_top_eV": {"300 K": [-0.09, -0.03, 0.04, 0.18], "600 K": [-0.26, -0.14, -0.01, 0.16], "900 K": [-0.46, -0.28, -0.09, 0.12]}, "conductivity_mass_in_electron_masses": {"300 K": [1.0, 1.0, 1.1, 1.8], "600 K": [1.4, 1.4, 1.5, 2.1], "900 K": [1.9, 1.9, 1.9, 2.5]}, "seebeck_mass_in_electron_masses": {"300 K": [1.4, 1.4, 1.5, 2.1], "600 K": [1.6, 1.6, 1.7, 1.8], "900 K": [1.7, 1.7, 1.7, 1.6]}, "highest_power_factor_over_relaxation_time_1e10_W_per_m_K2_s": {"300 K": 6.6, "600 K": 16, "900 K": 20}, "doping_at_that_power_factor_per_cm3": {"300 K": 1e+20, "600 K": 4e+20, "900 K": 5e+20}, "seebeck_coefficient_at_that_power_factor_microvolt_per_K": {"300 K": 138, "600 K": 155, "900 K": 180}, "gap_of_these_bands_eV": 3.42}, "structure": {"cell": {"a": 7.567, "b": 8.058, "c": 10.287, "beta": 109.81}, "sites": [["Rb", "2e", 0.1942, 0.25, 0.0376], ["Rb", "2e", 0.2967, 0.25, 0.5869], ["Zn", "2e", 0.8037, 0.25, 0.2163], ["I", "2e", 0.5798, 0.25, 0.3596], ["I", "2e", 0.6308, 0.25, 0.9472], ["I", "4f", 0.0256, 0.5066, 0.2799]], "relaxed_in": "r²SCAN+rVV10", "starting_structure": "a calculated one from the Materials Project"}, "ground_state": {"method": "r²SCAN+rVV10", "program": "dft", "energy_above_hull_meV_per_atom": 0, "magnetic_order": "none"}, "notes_on_the_results": {"notes": ["The bands have a gap of 3.42 eV, against a gap of 3.65 eV without spin–orbit coupling.", "Within 0.3 eV of their top, the valence bands have maxima at Γ (one valley), at the zone-boundary point k = (0, 0, 0.5) (one valley, 0.13 eV lower) and at Γ (one valley, 0.24 eV lower). Here k is in the reciprocal axes of the conventional cell. Valleys with a barrier of under 15 meV between them count as one. Where two bands cross, the interpolation can make the crossing look like a valley.", "The sums count the calculated bands' states within 1.2 eV of the band edges, with BoltzTraP2's limit on the Fermi function's argument (fd._FD_XMAX) set to 60. For the second set, our script finds the mean squared velocity at each energy in bins of 0.005 meV, on up to eight randomly shifted k-meshes.", "BoltzTraP2 interpolated the bands from 385 k-points that symmetry leaves distinct, and misses further points near the edges by about 1 meV. The crystal's lattice planes lie up to 9.7 Å apart, so each k-point near a band edge was put on a line of 12 across the zone, at right angles to those planes. As a check, the sums were repeated with lines of half as many, and with a Fourier series that is smoother from one line to the next, each time with other random shifts. That changes the given tables of Seebeck coefficients and conductivities by 2% or less, with a coefficient's size taken as at least 86 μV/K and at most 500.", "The values without an axis are for grains of all orientations side by side. In so low a symmetry the axes are the conductivity's principal ones, which are found anew at each doping and temperature. It can conduct under 5% as well along the third as it does at best, so the coefficient there is of little use."]}, "run_times": {"this_property": ["r²SCAN single point (14 atoms, 3×3×3 k-mesh): 15 s on 4 vCPUs (AMD EPYC).", "r²SCAN single point (14 atoms, 72 k-points): 11 s on 16 vCPUs (AMD EPYC).", "r²SCAN single point with band energies (14 atoms, 3×3×3 k-mesh, bands at 51 k-points): 16 s on 16 vCPUs (AMD EPYC).", "r²SCAN single point with band energies (14 atoms, 3×3×3 k-mesh, bands at 16 k-points): 22 s on 4 vCPUs (AMD EPYC).", "r²SCAN+SOC single point with band energies, 3 runs (14 atoms, 3×3×3 k-mesh): from 51 s (bands at 95 k-points) to 86 s (bands at 26 k-points) on 16 vCPUs, summing to 3.4 min.", "r²SCAN+SOC single point with band energies, 2 runs (14 atoms, 3×3×3 k-mesh, bands at 128 k-points): 2.3 to 4.9 min each on 16 vCPUs (Intel Xeon).", "BoltzTraP2, band interpolation and Boltzmann transport, 3 runs (14 atoms, 14 bands): from 10 s (385 irreducible k-points) to 15 s (256 irreducible k-points) on 4 vCPUs (AMD EPYC), summing to 36 s.", "BoltzTraP2, band interpolation and search for valleys (14 atoms, 14 bands, 135 irreducible k-points): 2 s on 4 vCPUs (AMD EPYC).", "Together these used 3.0 vCPU-hours."]}}